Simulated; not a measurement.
{"formula": "CoAl2Cr3S8", "space_group": "R3m", "property": "piezoelectric response", "method": {"name": "r²SCAN, from the Berry phases and stresses of strained cells, the Born charges and the vibrations at Γ, at 0 K, with those charges from Berry phases, and with the electronic permittivity in HSE06, in its magnetic order", "program": "dft", "known_error": "In our tests of r²SCAN on three crystals like wurtzite, d₃₃ was 2 to 20% from the measured one, and a soft crystal's coefficients, or those whose electrons' and atoms' parts largely cancel, can be much further off; none of those tests was on a magnet."}, "notes": ["Perturbation theory here doesn't take r²SCAN with spin, so the electronic permittivity, on which k² and g rest in part, is HSE06's. In our tests HSE06's electronic permittivity was 5% below the measured one in MnO, and 7 to 25% below PBEsol+U's in four oxides.", "The coefficients are the independent ones of one domain, in Voigt's notation, with x along a and y in the plane of a and b. e is for a held strain, and d for a free crystal. Both change sign in the inverted crystal.", "The remaining notes are on the crystal's structure and ground state.", "r²SCAN's large moments can open a gap in a chalcogenide or pnictide of Fe, Co or Ni that is really a metal, as FeSe is, though a real gap may also be over twice as wide.", "r²SCAN can choose the wrong magnetic order, or give one to a crystal that really has none."], "values": {"largest_longitudinal_e_C_per_m2": 0.2, "largest_longitudinal_d_pC_per_N": 2.9, "largest_shear_d_pC_per_N": 7.6, "size_of_hydrostatic_d_pC_per_N": 1.3, "largest_longitudinal_g_mV_m_per_N": 27.5, "largest_thickness_coupling_k2_percent": 0.2, "largest_shear_thickness_coupling_k2_percent": 1.9, "largest_clamped_film_e31f_C_per_m2": 0.38, "largest_harvesting_figure_GPa": 1.4, "e_C_per_m2": {"e15": 0.27, "e22": -0.02, "e31": -0.09, "e33": -0.2}, "d_pC_per_N": {"d15": 7.5, "d22": 0.4, "d31": -0.1, "d33": -1.0}, "elastic_constants_GPa": {"C11": 167, "C12": 61.2, "C13": 56.8, "C33": 180, "C44": 36.2, "C14": 8.2}}, "structure": {"cell": {"a": 7.009, "c": 17.327}, "sites": [["Co", "3a", 0, 0, 0], ["Al", "3a", 0, 0, 0.2532], ["Al", "3a", 0, 0, 0.6356], ["Cr", "9b", 0.1706, 0.8294, 0.4605], ["S", "3a", 0, 0, 0.3851], ["S", "3a", 0, 0, 0.8689], ["S", "9b", 0.1586, 0.8414, 0.7156], ["S", "9b", 0.1777, 0.8223, 0.2107]], "relaxed_in": "r²SCAN", "starting_structure": "a calculated one, made by putting other elements into a structure from the Materials Project or the Crystallography Open Database and relaxing it with the learned potential PET-OMat"}, "ground_state": {"method": "r²SCAN", "program": "dft", "energy_above_hull_meV_per_atom": 0, "magnetic_order": "antiferromagnetic"}, "notes_on_the_results": {"notes": ["The longitudinal e is largest in size along c, at −0.20 C/m². Of that, −0.35 comes from the electrons with the atoms held, and +0.15 from the atoms' shifts, to which the vibration at 415 cm⁻¹ (54% Al and 45% S, by kinetic energy) gives +0.26.", "A plate's most nearly longitudinal thickness vibration has a coupling k² of up to 0.2%, with the plate's normal along c. Along it, the static permittivity with the cell held is 11.9, and the stiffness against stretching is 180 GPa. A shear thickness vibration's k² is up to 1.9%, with the normal along (x, y, z) = (0.00, −1.00, 0.00). Its motion is along (x, y, z) = (0.00, 0.07, 1.00), with an e of 0.26 C/m² in size and a stiffness at zero field of 35.6 GPa. The static permittivity along that normal is 11.6.", "In a film that its substrate holds in the plane, the transverse coefficient e₃₁,f, which is the charge on its faces for a stretch in the plane, is up to 0.38 C/m² in size, with the film's normal along (x, y, z) = (0.00, −0.87, 0.48). With that normal, e₃₁,f is −0.38 C/m² for a stretch along (x, y, z) = (0.00, 0.48, 0.87), against −0.11 for one across that. Of the −0.38, −0.24 comes from the electrons with the atoms held, and −0.14 from the atoms' shifts, to which the vibration at 320 cm⁻¹ (68% S, 17% Cr and 14% Al, by kinetic energy) gives −0.17. The harvesting figure e₃₁,f²/ε is up to 1.4 GPa, with the normal along (x, y, z) = (0.00, −0.87, 0.48), where the film's relative permittivity is 11.7.", "In size, the largest longitudinal d is 2.9 pC/N, along (x, y, z) = (0.00, 0.85, 0.52). The largest voltage coefficient g of a plate with electrodes on its faces, which is d over the free crystal's permittivity, both along its normal, is 27.5 mV m/N, along (x, y, z) = (0.00, 0.85, 0.52). The largest shear coefficient of any cut is 7.6 pC/N in size, with the field along a, and the shear in a plane that contains the field. The hydrostatic coefficient, which is the polarisation that an equal pressure on all sides gives, is 1.3 pC/N in size. For a field along the polar axis, in whichever sense gives the larger result, the least of the three principal strain coefficients is 0.1 pC/N. That is no further from zero than its error of 0.8 pC/N, so its sign isn't settled.", "For comparison, the crystal was relaxed again and calculated wholly in PBEsol, with a U of 3.32 eV on Co and 2.8 eV on Cr. Its volume there is 0.7% smaller. Its gap on the k-mesh is then 0.86 eV. That gives a largest longitudinal e of 0.15 C/m² and d of 3.2 pC/N. That relaxation, and any run in PBEsol with phonons or Berry phases, count in this record's times, but not in its values."]}, "run_times": {"this_property": ["r²SCAN finite-difference Γ-point phonons with their ground state (28 atoms, 108 k-points, spin-polarised): 34 min on 16 vCPUs (Intel Xeon).", "r²SCAN single point with Berry-phase polarisation, 28 runs (28 atoms, spin-polarised): from 49 s to 7.0 min (both of those: 6×6×6 k-mesh) on 16 vCPUs, summing to 96 min.", "HSE06 single point (28 atoms, 25 k-points, spin-polarised): 74 s on 16 vCPUs (Intel Xeon).", "HSE06 DFPT permittivity and Born charges with their ground state (28 atoms, 25 k-points, further k-points of its own for the field's response, spin-polarised): 14 min on 32 vCPUs (Intel Xeon).", "PBEsol+U single point, 2 runs (28 atoms, 25 k-points, spin-polarised): 15 to 21 s each on 4 vCPUs (AMD EPYC).", "PBEsol+U single point, 2 runs (28 atoms, spin-polarised): 24 s (128 k-points) and 27 s (108 k-points) on 16 vCPUs (AMD EPYC).", "PBEsol+U search for the lowest filling of the orbitals (28 atoms, 4 k-points, spin-polarised, light settings): 40 s on 4 vCPUs (AMD EPYC).", "PBEsol+U relaxation (28 atoms, 32 k-points, spin-polarised, 5 steps): 27 s on 16 vCPUs (AMD EPYC).", "PBEsol+U single point with band energies, 2 runs (28 atoms, 108 k-points, spin-polarised): 35 s (bands at 29 k-points) and 36 s (bands at 37 k-points) on 16 vCPUs (AMD EPYC).", "PBEsol+U DFPT Γ-point phonons, permittivity and Born charges with their ground state (28 atoms, 49 k-points, 128-point k-mesh for the field's response in a reduced basis, spin-polarised): 44 min on 32 vCPUs (Intel Xeon).", "PBEsol+U single point with Berry-phase polarisation, 5 runs (28 atoms, 7×7×7 k-mesh, spin-polarised): 41 s to 2.2 min each on 16 vCPUs, summing to 8.0 min.", "Together these used 69 vCPU-hours."]}}